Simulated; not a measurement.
{"formula": "Ag2InBS4", "space_group": "I-4", "property": "surface energy and band edges", "of": {"face": "(1 0 1)", "terminations": ["Ag, with S at 0.30 Å beneath it as cut", "S, with B at 0.46 Å, S at 0.94 Å and In at 1.69 Å beneath it as cut"]}, "method": {"name": "r²SCAN on a slab, with HSE06 for the band edges that are marked so", "program": "dft", "known_error": "In our tests on ten faces, ionisation energies were on average 0.4 eV off in HSE06 and 0.8 in r²SCAN, and up to 1.1 and 1.7 too low (MgO), and seven faces' affinities 0.3 and 0.4 eV off on average, and up to 0.9 and 1.2; the surface energy is untested."}, "notes": ["The cut breaks 9.2 Ag–S (2.52 to 2.62 Å) and 3.1 B–S (1.94 Å) bonds per nm², for the two new faces together.", "The slab's two sides differ, so its energy and stress are their means, and any pair of numbers is in the order of the terminations.", "The slab is bare and stoichiometric. A learned potential (PET-OMat) chose its cut and starting positions, from which r²SCAN relaxed it, with its middle held. A reconstruction may have been missed.", "The remaining notes are on the crystal's structure and ground state.", "r²SCAN puts Cu's and Ag's filled d levels too high, so such a compound's gap is typically 0.6 to 1.1 eV too narrow, and can close."], "values": {"mean_surface_energy_J_per_m2": 0.31, "ionisation_energy_eV": [5.65, 5.99], "electron_affinity_eV": [4.18, 4.52], "ionisation_energy_hse06_eV": [6.07, 6.45], "electron_affinity_hse06_eV": [3.92, 4.3], "mean_tensile_surface_stress_averaged_over_directions_N_per_m": 0.2, "outer_atoms_move_out_from_slab_middle_A": [{"Ag": -0.67}, {"S": -0.35}]}, "structure": {"cell": {"a": 5.657, "c": 10.108}, "sites": [["Ag", "2a", 0, 0, 0], ["Ag", "2c", 0, 0.5, 0.25], ["In", "2b", 0, 0, 0.5], ["B", "2d", 0, 0.5, 0.75], ["S", "8g", 0.1993, 0.2954, 0.6437]], "relaxed_in": "r²SCAN", "starting_structure": "a calculated one, made by putting other elements into a structure from the Materials Project or the Crystallography Open Database and relaxing it with the learned potential PET-OMat", "slab": {"atoms": 40, "thickness_A": 24.7, "surface_cell": {"a": 5.66, "b": 6.45, "gamma": 116.0}}}, "ground_state": {"method": "r²SCAN", "program": "dft", "energy_above_hull_meV_per_atom": 23, "magnetic_order": "none"}, "run_times": {"this_property": ["The learned potential PET-OMat, first guess at the structure, which DFT may not use (8 atoms): 9 s on 4 vCPUs (Intel Xeon).", "The learned potential PET-OMat, screening and relaxations of candidate slabs, 3 runs (at most 128 atoms): from 94 s (1 face) to 6.2 min (13 faces) on 16 vCPUs (AMD EPYC), summing to 9.5 min.", "r²SCAN single point, 13 runs: from 17 s (24 atoms, 16 k-points, cell with vacuum) to 10 min (144 atoms, 20 k-points, cell with vacuum) on 16 vCPUs (AMD EPYC), summing to 20 min.", "r²SCAN single point, 6 runs: from 11 s (8 atoms, 80 k-points) to 25 s (16 atoms, 52 k-points) on 4 vCPUs (AMD EPYC), summing to 98 s.", "r²SCAN relaxation in a fixed cell, 6 runs (cell with vacuum): from 18 s (24 atoms, 9 k-points, 5 steps) to 88 s (72 atoms, 6 k-points, 7 steps) on 16 vCPUs (AMD EPYC), summing to 4.1 min.", "r²SCAN single point with band energies, 3 runs (cell with vacuum): from 55 s (40 atoms, 16 k-points, bands at 20 k-points) to 2.8 min (72 atoms, 8 k-points, bands at 22 k-points) on 16 vCPUs (AMD EPYC), summing to 4.8 min.", "r²SCAN single point with band energies, 2 runs (8 atoms, bands at 1 k-point): 8 s (4×4×4 k-mesh) and 9 s (5×5×5 k-mesh) on 4 vCPUs (AMD EPYC).", "HSE06 single point with band energies (8 atoms, 5×5×5 k-mesh, bands at 2 k-points): 23 s on 16 vCPUs (AMD EPYC).", "HSE06 single point, 3 runs (cell with vacuum): from 2.6 min (24 atoms, 4 k-points) to 6.2 min (48 atoms, 3 k-points) on 16 vCPUs (AMD EPYC), summing to 13 min.", "Together these used 14 vCPU-hours.", "These runs were for 4 cuts of its faces together."]}}